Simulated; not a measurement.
{"formula": "C13H15Cl2NO", "space_group": "P2_1", "property": "spin–orbit splittings at the band edges", "method": {"name": "r²SCAN with spin–orbit coupling", "program": "dft", "known_error": "In our tests on 11 semiconductors with no atom heavier than tellurium, r²SCAN's split-off energies were typically 5% under the measured ones (in Carrier and Wei, arXiv:cond-mat/0403409), while its gaps are usually too narrow, and its spin splittings have had only one test against measurement (Sakano et al., arXiv:1205.3005)."}, "notes": ["The bands, and so the gap, were made self-consistent with spin–orbit coupling, with no atom moved.", "Coordinates of k are in the reciprocal axes of the conventional cell.", "The remaining notes are on the crystal's structure and ground state.", "In a crystal of molecules, the gap in r²SCAN+rVV10 was typically 35 to 45% narrower than by G₀W₀ in our tests."], "values": {"r²SCAN_gap_without_the_coupling_eV": 4.31, "r²SCAN_gap_with_the_coupling_eV": 4.3, "valence_top_at": "near k = (0, 0.48, 0.5)", "conduction_bottom_at": "near k = (0.33, 0, −0.5)", "valence_spin_splitting_meV": 0, "conduction_spin_splitting_meV": 0}, "structure": {"cell": {"a": 8.294, "b": 5.119, "c": 14.743, "beta": 100.35}, "sites": [["C", "2a", -0.0004, 0, 0.3309], ["C", "2a", 0.152, 0.7793, 0.9081], ["C", "2a", 0.1491, 0.7428, 1.0013], ["C", "2a", 0.1638, 0.0712, 0.3886], ["C", "2a", 0.182, 0.9763, 0.4869], ["C", "2a", 0.2469, 0.6171, 0.8627], ["C", "2a", 0.2542, 0.3156, 0.3674], ["C", "2a", 0.24, 0.5424, 0.0498], ["C", "2a", 0.2571, 0.6579, 0.7621], ["C", "2a", 0.3081, 0.0545, 0.3398], ["C", "2a", 0.3399, 0.4203, 0.9125], ["C", "2a", 0.336, 0.3816, 1.0053], ["C", "2a", 0.3652, 0.8901, 0.7486], ["H", "2a", 0.0581, 0.8856, 0.6912], ["H", "2a", 0.0737, 0.869, 0.0355], ["H", "2a", 0.0803, 0.9357, 0.8708], ["H", "2a", 0.0951, 0.0753, 0.5228], ["H", "2a", 0.1599, 0.7662, 0.4882], ["H", "2a", 0.1979, 0.4452, 0.3126], ["H", "2a", 0.2345, 0.5093, 0.1217], ["H", "2a", 0.3049, 0.0142, 0.5248], ["H", "2a", 0.3074, 0.4806, 0.737], ["H", "2a", 0.3055, 0.0707, 0.7635], ["H", "2a", 0.332, 0.4113, 0.4246], ["H", "2a", 0.3855, 0.8984, 0.6776], ["H", "2a", 0.4169, 0.2958, 0.8787], ["H", "2a", 0.407, 0.2244, 0.0421], ["H", "2a", 0.4834, 0.8751, 0.7945], ["O", "2a", 0.0404, 0.2678, 0.6788], ["N", "2a", 0.0959, 0.6985, 0.7046], ["Cl", "2a", 0.2737, 0.9728, 0.222], ["Cl", "2a", 0.4947, 0.9219, 0.3985]], "relaxed_in": "r²SCAN+rVV10", "starting_structure": "a measured one from the Crystallography Open Database"}, "ground_state": {"method": "r²SCAN+rVV10", "program": "dft", "energy_above_hull_meV_per_atom": 219, "magnetic_order": "none"}, "notes_on_the_results": {"notes": ["Without the coupling, neither edge is a threefold level that lies clear of the other bands, so no split-off energy is given.", "Spins at the valence edge: the band's two branches lie within 1 meV of each other. The edge lies 0.026 Å⁻¹ from the zone-boundary point k = (0, 0.5, 0.5), where time reversal makes them meet, and 1.5 meV higher than the band there. That is more than the splitting, so the edge has been moved by something else, and no linear coefficient describes it.", "Spins at the conduction edge: the band's two branches lie within 1 meV of each other. The edge lies 0.128 Å⁻¹ from the zone-boundary point k = (0.5, 0, −0.5), where time reversal makes them meet, and 16 meV lower than the band there. That is more than the splitting, so the edge has been moved by something else, and no linear coefficient describes it.", "The remaining notes are on the crystal's structure and ground state.", "Its volume ends 8% smaller than in the measured structure from which it began. The calculation leaves out thermal and zero-point expansion."]}, "run_times": {"this_property": ["r²SCAN single point, 2 runs (64 atoms): 6 s (18 k-points) and 23 s (72 k-points) on 16 vCPUs (AMD EPYC).", "r²SCAN single point with band energies, 2 runs (64 atoms, 18 k-points): 17 s (bands at 17 k-points) and 25 s (bands at 43 k-points) on 16 vCPUs (AMD EPYC).", "r²SCAN+SOC single point with band energies (64 atoms, 18 k-points, with a search for the band edges over many further k-points): 2.6 min on 16 vCPUs (AMD EPYC).", "Together these used 60 vCPU-minutes."]}}